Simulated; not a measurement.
{"formula": "BaPaMoO6", "space_group": "P-31c", "property": "effective masses", "method": {"name": "r²SCAN without spin–orbit coupling or phonons, as the bare bands' conductivity masses, averaged over each edge's carriers at 300 K", "program": "The DFT code and BoltzTraP2 26.3.1", "known_error": "We have no test on magnets or on bands as narrow as its holes', whose masses depend strongly on the functional, and whose real carriers often hop as small polarons."}, "notes": ["A carrier's mass is the harmonic mean over directions.", "The distance to the next band is the least at one k-point, among the states within 0.1 eV of the edge.", "A density-of-states mass is that of one band with both spins which would hold as many carriers.", "The moments are held in their order, which a real crystal may have lost at 300 K. Another order, even of nearly the same energy, can halve or double a heavy mass.", "In reality an actinide's 5f bands are much changed by spin–orbit coupling and by correlation, which are left out, so the figures for any edge that is made of them are only a rough guide.", "Coordinates of k are in the reciprocal axes of the conventional cell.", "The remaining notes are on the crystal's structure and ground state.", "Few compounds of Pa have been made, so a missing competing phase is likelier than usual.", "r²SCAN can choose the wrong magnetic order, or give one to a crystal that really has none."], "caution": "Some of these results are doubtful; see the notes after them.", "structure": {"cell": {"a": 5.638, "c": 11.075}, "sites": [["Ba", "2b", 0, 0, 0], ["Pa", "2c", "1/3", "2/3", 0.25], ["Mo", "2d", "2/3", "1/3", 0.25], ["O", "12i", 0.0257, 0.3929, 0.6516]], "relaxed_in": "r²SCAN", "starting_structure": "a calculated one from the Alexandria database"}, "values": {"electron_mass_mₑ": 2.3, "electron_masses_by_direction_mₑ": {"in the ab plane": 1.8, "along c": 6.9}, "electron_density_of_states_mass_mₑ": 2.3, "effective_density_of_conduction_states_at_300_K_per_cm3": 8.8e+19, "conduction_bottom_at": "near k = (0.66, −0.33, 0.36)", "distance_to_the_next_conduction_band_of_its_spin_eV": 0.0, "distance_to_the_conduction_bottom_of_the_other_spin_eV": 0.4, "hole_mass_mₑ": 22, "hole_masses_by_direction_mₑ": {"in the ab plane": 29, "along c": 14}, "hole_density_of_states_mass_mₑ": 10, "effective_density_of_valence_states_at_300_K_per_cm3": 8.5e+20, "valence_top_at": "Γ", "distance_to_the_next_valence_band_of_its_spin_eV": 0.0, "distance_to_the_valence_top_of_the_other_spin_eV": 2.51}, "ground_state": {"method": "r²SCAN", "program": "dft", "energy_above_hull_meV_per_atom": 131, "magnetic_order": "ferromagnetic", "kind_of_order_is_decided_in_this_method": false}, "notes_on_the_results": {"notes": ["HSE06 puts the valence top near k = (0.66, −0.33, 0.36), so the holes' masses may differ from these.", "The gap of these bands, 0.36 eV, is well under HSE06's, 1.63, but HSE06 can overstate the gaps of such compounds, so either may be the nearer.", "The real crystal may be a metal, without these band edges.", "The remaining notes are on the crystal's structure and ground state.", "The magnetic order is undecided, since the lowest states are too close to rank with confidence.", "The gap depends on the order: in r²SCAN and on the same k-points, another state, with opposed spins and no net moment, has a gap that is 0.06 eV wider.", "Without a U, the gap in r²SCAN of a compound with moments on an open d shell can be several times too narrow."]}, "run_times": {"this_property": ["r²SCAN single point with band energies, 6 runs (18 atoms, 196 k-points, spin-polarised): from 24 s (bands at 35 k-points) to 71 s (bands at 320 k-points) on 16 vCPUs (Intel Xeon), summing to 4.3 min.", "BoltzTraP2, band interpolation and Boltzmann transport (18 atoms, 8 bands, 198 irreducible k-points): 5 s on 4 vCPUs (Intel Xeon).", "Together these used 69 vCPU-minutes."]}}